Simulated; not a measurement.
{"formula": "Ag3SnP7", "space_group": "P2_1/m", "property": "Seebeck coefficient against doping and temperature", "of": {"carriers": "holes"}, "method": {"name": "Boltzmann equation at a constant relaxation time, on r²SCAN's bands with spin–orbit coupling", "program": "The DFT code and BoltzTraP2 26.3.1", "known_error": "In our tests on 18 doped crystals with gaps under 1 eV in r²SCAN, it missed 76 measured coefficients by 24 μV/K in the median, and nine in ten by under 100. Our checks add no k-points between the lines that a note describes, so a value can occasionally be off by several times what they show, above all where many bands cross near an edge, as in a supercell."}, "notes": ["Each mass is that of one parabolic band with as many holes and the same conductivity or Seebeck coefficient. Those are of the holes alone, and count the undoped crystal's own among them.", "The values without an axis are for grains of all orientations side by side. In so low a symmetry the axes are the conductivity's principal ones, which are found anew at each doping and temperature.", "While one sign of carrier conducts, the coefficient depends on how the relaxation time changes with energy, and not on its length. The second set of values has scattering in proportion to the density of states, which in doped crystals missed measurements by more, nearly always falling short, and sometimes had the wrong sign.", "The highest power factor is sought among the dopings of 10¹⁷ to 10²¹ per cm³ that give the coefficient the carriers' own sign, and leave the Fermi level within 0.5 eV of the gap.", "Doping only moves the Fermi level in the static crystal's bands, which is crude at 10²¹ per cm³. Phonon drag and polarons are left out, and whether the crystal can be so doped or so heated isn't calculated."], "caution": "Some of these results are doubtful; see the notes after them.", "values": {"net_doping_per_cm3": [1e+18, 1e+19, 1e+20, 1e+21], "seebeck_coefficient_microvolt_per_K": {"300 K": [516, 320, 146, 46], "600 K": [603, 425, 236, 86], "900 K": [51, 427, 289, 119]}, "seebeck_coefficient_with_scattering_by_density_of_states_microvolt_per_K": {"300 K": [454, 259, 87, 28], "600 K": [521, 354, 170, 47], "900 K": [-85, 334, 223, 68]}, "seebeck_coefficient_by_axis_microvolt_per_K": {"best conducting": {"300 K": [522, 327, 153, 33], "600 K": [610, 422, 231, 68], "900 K": [238, 441, 275, 97]}, "second": {"300 K": [506, 311, 146, 58], "600 K": [619, 437, 252, 107], "900 K": [-255, 448, 314, 144]}, "third": {"300 K": [503, 306, 118, 79], "600 K": [546, 416, 234, 121], "900 K": [78, 340, 309, 149]}}, "conductivity_over_relaxation_time_1e18_per_ohm_m_s": {"300 K": [0.043, 0.43, 4.0, 30], "600 K": [0.037, 0.36, 3.5, 29], "900 K": [0.14, 0.35, 3.1, 27]}, "conductivity_over_relaxation_time_by_axis_1e18_per_ohm_m_s": {"best conducting": {"300 K": [0.081, 0.8, 7.7, 55], "600 K": [0.072, 0.7, 6.8, 50], "900 K": [0.21, 0.64, 5.8, 45]}, "second": {"300 K": [0.027, 0.27, 2.4, 23], "600 K": [0.024, 0.23, 2.3, 23], "900 K": [0.14, 0.24, 2.2, 22]}, "third": {"300 K": [0.021, 0.21, 1.7, 12], "600 K": [0.016, 0.15, 1.4, 13], "900 K": [0.089, 0.17, 1.4, 13]}}, "undoped_seebeck_coefficient_microvolt_per_K": {"300 K": -277, "600 K": -145, "900 K": -85}, "undoped_seebeck_coefficient_with_scattering_by_density_of_states_microvolt_per_K": {"300 K": -601, "600 K": -311, "900 K": -189}, "undoped_seebeck_coefficient_by_axis_microvolt_per_K": {"best conducting": {"300 K": 182, "600 K": 140, "900 K": 118}, "second": {"300 K": -921, "600 K": -534, "900 K": -353}, "third": {"300 K": null, "600 K": -32, "900 K": -53}}, "undoped_conductivity_over_relaxation_time_1e18_per_ohm_m_s": {"300 K": 3e-06, "600 K": 0.0082, "900 K": 0.15}, "undoped_conductivity_over_relaxation_time_by_axis_1e18_per_ohm_m_s": {"best conducting": {"300 K": 4e-06, "600 K": 0.011, "900 K": 0.19}, "second": {"300 K": 3.7e-06, "600 K": 0.0092, "900 K": 0.16}, "third": {"300 K": 1.4e-06, "600 K": 0.0043, "900 K": 0.088}}, "undoped_carriers_of_each_sign_per_cm3": {"300 K": 28000000000000.0, "600 K": 8.9e+16, "900 K": 1.9e+18}, "fermi_level_below_the_valence_band_top_eV": {"300 K": [-0.09, -0.03, 0.05, 0.23], "600 K": [-0.24, -0.12, 0.01, 0.22], "900 K": [-0.35, -0.24, -0.05, 0.2]}, "conductivity_mass_in_electron_masses": {"300 K": [0.66, 0.66, 0.71, 0.94], "600 K": [0.77, 0.78, 0.81, 0.98], "900 K": [0.87, 0.88, 0.9, 1.1]}, "seebeck_mass_in_electron_masses": {"300 K": [1.2, 1.2, 1.3, 1.5], "600 K": [1.4, 1.4, 1.4, 1.5], "900 K": [1.4, 1.4, 1.5, 1.5]}, "highest_power_factor_over_relaxation_time_1e10_W_per_m_K2_s": {"300 K": null, "600 K": 25, "900 K": 40}, "doping_at_that_power_factor_per_cm3": {"300 K": null, "600 K": 4e+20, "900 K": 6e+20}, "seebeck_coefficient_at_that_power_factor_microvolt_per_K": {"300 K": null, "600 K": 138, "900 K": 155}, "with_a_coefficient_of_at_least_100_microvolt_per_K": {"highest_power_factor_over_relaxation_time_1e10_W_per_m_K2_s": {"300 K": 8.7}, "doping_at_that_power_factor_per_cm3": {"300 K": 2e+20}, "seebeck_coefficient_at_that_power_factor_microvolt_per_K": {"300 K": 102}}, "gap_of_these_bands_eV": 0.71}, "structure": {"cell": {"a": 6.387, "b": 11.139, "c": 6.539, "beta": 108.28}, "sites": [["Ag", "2e", 0.0745, 0.25, 0.3252], ["Ag", "4f", 0.3084, 0.6033, 0.684], ["Sn", "2e", 0.6922, 0.25, 0.9569], ["P", "2e", 0.2695, 0.25, 0.7257], ["P", "4f", 0.1664, 0.081, 0.8412], ["P", "4f", 0.1958, 0.5901, 0.2833], ["P", "4f", 0.2788, 0.0888, 0.195]], "relaxed_in": "r²SCAN", "starting_structure": "a measured one from the Crystallography Open Database"}, "ground_state": {"method": "r²SCAN", "program": "dft", "energy_above_hull_meV_per_atom": 0, "magnetic_order": "none"}, "notes_on_the_results": {"notes": ["The undoped crystal's own electrons and holes change the coefficient by 10 μV/K or more up to 10¹⁸ per cm³ at 600 K and up to 10¹⁹ at 900 K, and the second set's often at heavier doping and lower temperature too. Those values hang on the gap, and on giving electrons and holes the same relaxation time. r²SCAN usually makes a gap too narrow. HSE06 gives these bands a gap of 1.09 eV.", "The bands have a gap of 0.71 eV, against a gap of 0.71 eV without spin–orbit coupling.", "Within 0.3 eV of their top, the valence bands have maxima at a point near k = (0.55, 0, −0.37) (2 valleys). Here k is in the reciprocal axes of the conventional cell. Valleys with a barrier of under 15 meV between them count as one. Where two bands cross, the interpolation can make the crossing look like a valley.", "The sums count the calculated bands' states within 1.2 eV of the band edges, with BoltzTraP2's limit on the Fermi function's argument (fd._FD_XMAX) set to 60. For the second set, our script finds the mean squared velocity at each energy in bins of 0.005 meV, on up to eight randomly shifted k-meshes.", "BoltzTraP2 interpolated the bands from 1,035 k-points that symmetry leaves distinct, and misses further points near the edges by about 2 meV. The crystal's lattice planes lie up to 11.1 Å apart, so each k-point near a band edge was put on a line of 12 across the zone, at right angles to those planes. As a check, the sums were repeated with lines of half as many, and with a Fourier series that is smoother from one line to the next, each time with other random shifts. That changes the given tables of Seebeck coefficients and conductivities by 3% or less, with a coefficient's size taken as at least 86 μV/K and at most 500. Any that it changes by over 5%, or doesn't give, is null, as is an axis's coefficient wherever its conductivity is. So is any mass or power factor that rests on one, or itself changes by over 10%, or whose best doping isn't settled.", "The undoped values hang on the gap, and the coefficient above all on the assumption that electrons and holes have the same relaxation time. At 300 and 600 K they hold only for a perfect crystal, since a real one's defects can outnumber so few carriers.", "The remaining notes are on the crystal's structure and ground state.", "At its size, the gap in r²SCAN is typically 20 to 40% too narrow, by our tests, and can be under half the real one."]}, "run_times": {"this_property": ["r²SCAN+SOC single point with band energies, 4 runs (22 atoms, 48 k-points): from 42 s (bands at 36 k-points) to 2.0 min (bands at 173 k-points) on 16 vCPUs (AMD EPYC), summing to 6.0 min.", "r²SCAN+SOC single point with band energies, 4 runs (22 atoms, 48 k-points): from 93 s to 13 min (both of those: bands at 150 k-points) on 16 vCPUs (Intel Xeon), summing to 27 min.", "BoltzTraP2, band interpolation and Boltzmann transport, 3 runs (22 atoms, 12 bands): from 7 s (919 irreducible k-points) to 8 s (1,035 irreducible k-points) on 4 vCPUs (AMD EPYC), summing to 22 s.", "BoltzTraP2, band interpolation and search for valleys (22 atoms, 12 bands, 442 irreducible k-points): 2 s on 4 vCPUs (AMD EPYC).", "Together these used 8.7 vCPU-hours."]}}